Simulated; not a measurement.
{"formula": "Ba4VN4", "space_group": "P-1", "property": "electric field gradients and quadrupole couplings", "method": {"name": "r²SCAN", "program": "dft", "known_error": "In our tests on 74 crystals, 83 quadrupole couplings of various elements lay typically 10% from the measured ones, and within 25% four times in five, though small ones can be far off."}, "notes": ["The gradients are for atoms at rest. Vzz is the tensor's principal value of largest size. A coupling is the size of eQVzz/h, for the isotope's tabulated quadrupole moment Q (Stone, IAEA, INDC(NDS)-0833, 2021). A site's number counts its element's sites in the structure's order."], "caution": "Some of these results are doubtful; see the notes after them.", "structure": {"cell": {"a": 6.666, "b": 7.185, "c": 9.863, "alpha": 69.52, "beta": 75.48, "gamma": 69.77}, "sites": [["Ba", "2i", 0.0858, 0.2429, 0.4439], ["Ba", "2i", 0.1733, 0.1803, 0.0277], ["Ba", "2i", 0.3893, 0.6968, 0.8543], ["Ba", "2i", 0.4, 0.3012, 0.6585], ["V", "2i", 0.1768, 0.685, 0.2187], ["N", "2i", 0.0599, 0.0944, 0.7839], ["N", "2i", 0.1336, 0.4949, 0.1542], ["N", "2i", 0.245, 0.5538, 0.4046], ["N", "2i", 0.4143, 0.7601, 0.1027]], "relaxed_in": "r²SCAN", "starting_structure": "a calculated one from the Materials Project"}, "values": {"sites": {"Ba1": {"Vzz_1e21_V_per_m2": 13.9, "asymmetry": 0.79, "isotope": "137Ba", "quadrupole_coupling_size_MHz": 79.4, "highest_NQR_line_MHz": 43.7}, "Ba2": {"Vzz_1e21_V_per_m2": -16.6, "asymmetry": 0.84, "isotope": "137Ba", "quadrupole_coupling_size_MHz": 94.7, "highest_NQR_line_MHz": 52.6}, "Ba3": {"Vzz_1e21_V_per_m2": 17.9, "asymmetry": 0.7, "isotope": "137Ba", "quadrupole_coupling_size_MHz": 102, "highest_NQR_line_MHz": 55.2}, "Ba4": {"Vzz_1e21_V_per_m2": 24.6, "asymmetry": 0.45, "isotope": "137Ba", "quadrupole_coupling_size_MHz": 140, "highest_NQR_line_MHz": 72.4}, "V": {"Vzz_1e21_V_per_m2": -1.41, "asymmetry": 0.41, "Vzz_axis": "towards a neighbouring N", "isotope": "51V", "quadrupole_coupling_size_MHz": 1.78, "highest_NQR_line_MHz": 0.374}, "N1": {"Vzz_1e21_V_per_m2": 2.18, "asymmetry": 0.99, "isotope": "14N", "quadrupole_coupling_size_MHz": 1.08, "highest_NQR_line_MHz": 1.08}, "N2": {"Vzz_1e21_V_per_m2": -2.38, "asymmetry": 0.88, "isotope": "14N", "quadrupole_coupling_size_MHz": 1.18, "highest_NQR_line_MHz": 1.14}, "N3": {"Vzz_1e21_V_per_m2": -1.8, "asymmetry": 0.65, "isotope": "14N", "quadrupole_coupling_size_MHz": 0.89, "highest_NQR_line_MHz": 0.813}, "N4": {"Vzz_1e21_V_per_m2": -1.25, "asymmetry": 0.45, "isotope": "14N", "quadrupole_coupling_size_MHz": 0.618, "highest_NQR_line_MHz": 0.533}}}, "ground_state": {"method": "r²SCAN", "program": "dft", "energy_above_hull_meV_per_atom": 26, "magnetic_order": "none"}, "notes_on_the_results": {"notes": ["By Löwdin's projections, V's d orbitals hold 3.54 electrons, and dxy + dx²−y² − (dxz + dyz)/2 − dz² is −0.06, with z along the axis of Vzz. These counts move charge from anions to cations, so they compare only between sites with like neighbours, and to about 0.03 electron. A positive imbalance makes Vzz more positive, but uneven p orbitals, which aren't counted, often outweigh it.", "Where the asymmetry is near 1, Vzz's sign and axis say little.", "The remaining notes are on the crystal's structure and ground state.", "In r²SCAN, a gap as narrow as this crystal's is often half the real one, or less."]}, "run_times": {"this_property": ["r²SCAN single point with electric field gradients (18 atoms, 120 k-points): 13 s on 16 vCPUs (AMD EPYC).", "r²SCAN single point (18 atoms, 120 k-points): 20 s on 16 vCPUs (AMD EPYC).", "Together these used 8.8 vCPU-minutes."]}}